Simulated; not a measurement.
{"material": "amorphous Zr₄₅Hf₃₇La₁₈ oxynitride with 37% N", "family": "amorphous high-κ oxides", "design": {"base": "Zr", "second": "Hf", "second_percent": 37, "third": "La", "third_percent": 18, "fourth": null, "fourth_percent": 0, "nitrogen": 37}, "nominal_atomic_percent": {"Hf": 14.17, "La": 6.89, "N": 22.83, "O": 38.88, "Zr": 17.23}, "method": "One cell of this glass, which learned potentials quenched from the melt and DFT then relaxed. One cell's values scatter about the glass's. Springs kept the hot anions from pairing. So fast a quench leaves more disorder than a real glass has, and the composition may really crystallise or unmix. VASP then calculated the cells in r²SCAN+rVV10 at one k-point, without spin. A cell counts as relaxed if no force is over 0.15 eV/Å. A learned potential proposes how the ions follow a strain or a field, and directions in which it slides are pinned. That can leave one cell's modulus a fifth too high. The moduli are Voigt's averages, an upper bound. Neighbours are counted within 1.32 times the cation's usual distance to its three nearest anions, and their means are over the cations. The mean bond length averages each kind of bond's median. The formation energy is from the elements' crystals and molecules, whose runs had their own cutoff and k-meshes, with no correction. The electrons' responses are plain r²SCAN's. The spectrum is of independent electrons on a finer mesh, with the empty bands raised by HSE06's shift. Tauc's line is fitted where α is 30,000 to 200,000 per cm, and no gap is given where it ends well below the cells' lowest transitions. The index is at 633 nm, from ε∞ in a finite field, with that spectrum's dispersion.", "check_against_measurements": {"summary": "Against measurements on dense films and bulk glasses of oxides and oxynitrides, this method's mean error, and its root-mean-square error in a change, were: density 1% low and 5% (45 cases); Young's modulus 18% low and 21% (29 cases); index 1% high and 3% (34 cases); dielectric constant κ 3% low and 37% (76 cases); Tauc gap 13% low and 23% (31 cases, and 1 with no value). Over amorphous materials of all sorts, they were 1% high and 2% for 50 bond lengths, and 1% high and 13% for 53 coordination numbers. No formation energy or thermal conductivity was compared.", "properties": {"density": {"bar": "met", "least_change_taken_as_resolved": "12%"}, "Young's modulus": {"bar": "missed, with an error in a change of 21% (23% among films), against a bar of 11% and 64% for predicting no change", "least_change_taken_as_resolved": "26%"}, "refractive index": {"bar": "missed, with an error in a change of 4.1% among films, against a bar of 3.5% and 19% for predicting no change", "least_change_taken_as_resolved": "7%"}, "dielectric constant κ": {"bar": "missed, with an error in a change of 37% (45% among films), against a bar of 15% and 90% for predicting no change", "least_change_taken_as_resolved": "57%"}, "Tauc gap": {"bar": "missed, with an error in a change of 23%, against a bar of 9% and 39% for predicting no change", "least_change_taken_as_resolved": "26%"}, "mean bond length": {"bar": "missed, with an error in a change of 2.7% among films, against a bar of 2% and 22% for predicting no change", "least_change_taken_as_resolved": "4%"}, "mean coordination number": {"bar": "missed, with an error in a change of 13% (15% among films), against a bar of 10% and 69% for predicting no change", "least_change_taken_as_resolved": "17%"}}}, "known_limit": "In the comparison with measurements, five of nine films with much La or Zr had a calculated κ of 1.6 to 1.8 times the measured one, though two of LaLuO₃ had a third too little. So a rise in κ that comes from adding either may not be real.", "atoms_in_the_cell": {"Hf": 14, "La": 7, "N": 23, "O": 38, "Zr": 17}, "density_g_per_cm3": 7.25, "youngs_modulus_gpa": 122.574, "mean_coordination": 6.053, "mean_bond_length_angstrom": 2.207, "formation_energy_ev_per_atom": -2.909, "static_dielectric_constant": 25.664, "refractive_index": 2.42, "tauc_gap_ev": 3.239, "bulk_modulus_gpa": 114.602, "shear_modulus_gpa": 46.368, "electronic_dielectric_constant": 5.504, "hse06_gap_between_levels_at_gamma_ev": 3.332, "failures": [], "structure_from_the_learned_potential": {"cubic_cell_side_angstrom": 11.086, "positions_angstrom": {"Hf": [[1.359, 5.221, 11.066], [4.7, 0.581, 0.317], [3.488, 6.446, 5.563], [1.053, 8.104, 9.768], [3.756, 6.062, 8.692], [9.278, 5.403, 1.231], [7.399, 3.319, 8.315], [2.496, 0.96, 3.675], [5.828, 8.744, 5.821], [9.229, 6.924, 9.556], [1.403, 3.94, 3.401], [10.695, 10.621, 3.99], [2.627, 2.747, 8.882], [4.359, 9.619, 3.123]], "La": [[5.37, 8.283, 0.076], [5.605, 4.423, 0.145], [8.941, 8.917, 1.319], [1.209, 1.407, 0.551], [6.987, 6.145, 3.773], [0.273, 7.221, 3.954], [8.918, 2.7, 3.428]], "N": [[9.099, 2.692, 7.244], [5.779, 4.59, 7.979], [8.34, 3.427, 10.149], [4.453, 0.417, 4.277], [1.367, 10.095, 10.725], [5.713, 10.375, 1.602], [3.147, 1.179, 10.016], [10.71, 9.13, 5.408], [1.109, 3.367, 10.237], [10.148, 8.638, 10.433], [6.511, 10.471, 6.737], [4.857, 7.23, 7.039], [10.172, 1.294, 10.278], [6.37, 9.188, 3.929], [2.259, 5.712, 3.825], [1.732, 6.157, 9.242], [3.562, 10.229, 7.012], [10.676, 7.528, 8.16], [1.832, 7.522, 6.074], [5.186, 10.324, 9.847], [3.605, 8.295, 1.64], [3.022, 5.013, 7.02], [8.443, 5.439, 8.013]], "O": [[7.492, 7.562, 6.098], [5.529, 6.427, 9.796], [9.872, 1.043, 5.269], [2.497, 2.622, 2.368], [3.085, 0.058, 1.723], [8.261, 10.465, 10.469], [7.397, 1.369, 4.582], [7.598, 8.162, 8.833], [1.066, 9.78, 8.206], [1.207, 7.337, 0.641], [5.004, 5.043, 4.835], [3.681, 2.18, 7.154], [11.022, 9.157, 2.456], [9.14, 10.33, 7.691], [9.266, 6.77, 2.69], [3.769, 4.238, 9.706], [3.107, 5.164, 1.009], [0.857, 1.854, 7.995], [10.23, 6.438, 5.807], [8.003, 4.425, 4.87], [10.344, 5.45, 10.486], [8.137, 6.805, 0.253], [5.937, 2.099, 0.168], [1.238, 0.363, 5.368], [3.258, 8.258, 9.557], [4.317, 7.791, 4.248], [5.582, 6.138, 1.871], [0.12, 4.212, 7.315], [0.07, 4.577, 1.854], [7.336, 1.207, 8.792], [10.774, 3.711, 4.667], [7.848, 4.366, 2.037], [2.207, 9.797, 3.701], [6.27, 2.256, 6.676], [2.046, 2.671, 4.902], [8.862, 10.353, 3.276], [0.442, 1.001, 2.846], [8.065, 1.271, 1.796]], "Zr": [[3.67, 6.432, 2.429], [1.711, 9.567, 6.26], [0.919, 6.088, 7.307], [3.104, 10.302, 9.084], [4.79, 0.628, 6.295], [1.756, 9.255, 1.464], [6.982, 10.253, 8.821], [0.383, 2.187, 6.084], [4.762, 3.819, 6.452], [6.939, 11.032, 3.199], [8.087, 1.498, 10.89], [10.387, 3.12, 9.229], [9.347, 4.66, 6.316], [10.324, 10.476, 9.462], [6.62, 6.514, 7.896], [9.448, 8.343, 6.708], [8.105, 0.978, 6.466]]}}, "structure_relaxed_by_dft": {"cubic_cell_side_angstrom": 11.088, "positions_angstrom": {"Hf": [[1.348, 5.226, 11.084], [4.689, 0.584, 0.334], [3.481, 6.458, 5.56], [1.067, 8.092, 9.76], [3.766, 6.032, 8.719], [9.281, 5.405, 1.221], [7.374, 3.306, 8.332], [2.508, 0.957, 3.678], [5.803, 8.764, 5.823], [9.196, 6.927, 9.554], [1.409, 3.927, 3.4], [10.682, 10.632, 3.986], [2.649, 2.75, 8.895], [4.365, 9.6, 3.102]], "La": [[5.378, 8.27, 0.052], [5.688, 4.44, 0.177], [8.924, 8.933, 1.317], [1.222, 1.416, 0.562], [6.998, 6.166, 3.771], [0.25, 7.215, 3.92], [8.912, 2.717, 3.438]], "N": [[9.083, 2.706, 7.264], [5.773, 4.601, 7.937], [8.311, 3.451, 10.174], [4.473, 0.406, 4.279], [1.388, 10.094, 10.716], [5.726, 10.369, 1.595], [3.149, 1.166, 10.013], [10.725, 9.136, 5.4], [1.114, 3.367, 10.253], [10.146, 8.659, 10.419], [6.522, 10.488, 6.741], [4.848, 7.255, 7.034], [10.177, 1.307, 10.293], [6.364, 9.17, 3.913], [2.237, 5.718, 3.826], [1.734, 6.146, 9.257], [3.592, 10.188, 6.999], [10.684, 7.514, 8.177], [1.813, 7.507, 6.065], [5.183, 10.332, 9.858], [3.598, 8.274, 1.629], [3.019, 5.009, 7.019], [8.451, 5.47, 8.023]], "O": [[7.479, 7.596, 6.092], [5.548, 6.4, 9.798], [9.892, 1.038, 5.29], [2.516, 2.617, 2.362], [3.098, 0.048, 1.731], [8.254, 10.483, 10.48], [7.421, 1.386, 4.588], [7.568, 8.165, 8.86], [1.082, 9.78, 8.201], [1.174, 7.34, 0.65], [4.982, 5.059, 4.792], [3.683, 2.179, 7.165], [11.013, 9.185, 2.447], [9.136, 10.339, 7.7], [9.269, 6.783, 2.684], [3.805, 4.22, 9.722], [3.105, 5.177, 1.007], [0.856, 1.879, 8.003], [10.23, 6.442, 5.804], [7.993, 4.444, 4.883], [10.337, 5.455, 10.485], [8.132, 6.812, 0.256], [5.932, 2.101, 0.211], [1.253, 0.359, 5.36], [3.278, 8.246, 9.556], [4.319, 7.794, 4.249], [5.602, 6.158, 1.862], [0.118, 4.203, 7.288], [0.06, 4.584, 1.868], [7.319, 1.221, 8.809], [10.789, 3.704, 4.656], [7.84, 4.386, 2.038], [2.208, 9.798, 3.69], [6.268, 2.249, 6.684], [2.071, 2.669, 4.898], [8.845, 10.338, 3.303], [0.445, 1.023, 2.854], [8.078, 1.266, 1.815]], "Zr": [[3.683, 6.407, 2.445], [1.718, 9.562, 6.242], [0.914, 6.076, 7.304], [3.128, 10.287, 9.08], [4.785, 0.633, 6.304], [1.749, 9.256, 1.459], [6.987, 10.257, 8.827], [0.403, 2.192, 6.08], [4.768, 3.815, 6.413], [6.926, 11.038, 3.228], [8.08, 1.496, 10.912], [10.396, 3.12, 9.254], [9.334, 4.663, 6.33], [10.348, 10.482, 9.457], [6.604, 6.518, 7.871], [9.47, 8.328, 6.695], [8.125, 0.977, 6.474]]}}, "run_times": ["melt and quench on the learned potential PET-MAD-S 1.6 (with VASP's single points, to correct its pressure), 6 runs (99 to 102 atoms): 7,377 to 8,803 s each on 4 vCPUs (AMD EPYC).", "r²SCAN+rVV10 relaxation in VASP, 6 runs (99 to 102 atoms): 685 to 5,084 s each on 16 vCPUs (AMD EPYC).", "r²SCAN response to a field in VASP, 4 runs (99 to 102 atoms): 2,117 to 4,347 s each on 16 vCPUs (AMD EPYC, Intel Xeon).", "r²SCAN+rVV10 force constants in VASP, 4 runs (99 to 102 atoms): 835 to 1,243 s each on 16 vCPUs (AMD EPYC, Intel Xeon).", "r²SCAN+rVV10 elastic constants in VASP, 6 runs (99 to 102 atoms): 977 to 2,740 s each on 16 vCPUs (AMD EPYC).", "HSE06 levels in VASP, 4 runs (99 to 102 atoms): 394 to 688 s each on 16 vCPUs (AMD EPYC).", "r²SCAN optical spectrum in VASP, 4 runs (99 to 102 atoms): 1,211 to 1,497 s each on 16 vCPUs (AMD EPYC)."]}